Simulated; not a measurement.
{"formula": "AlGeTe", "space_group": "R-3m", "property": "dielectric response", "method": {"name": "r²SCAN perturbation theory for the field, and r²SCAN+rVV10 finite displacements for the vibrations, at 0 K", "program": "dft", "known_error": "In our tests against measurements, in r²SCAN, electronic permittivities of main-group and closed-shell compounds were typically 4% too high (65 crystals), and static ones under 20 were 4% off (85, mostly measured at room temperature)."}, "notes": ["In our tests on crystals that have gaps under 1.5 eV and no Pb or Bi, the electronic permittivity was up to 40% off.", "The indices and the reflectance, at normal incidence, hold well below the gap and above the vibrations, and the polarisability is by Clausius and Mossotti's relation. A single permittivity is a mean over directions, and the single index and the reflectance follow from the mean electronic permittivity. The principal indices are listed lowest first, and the birefringence is their spread.", "Tensors have x along a and y in the plane of a and b, and a Born tensor is that of the atom at its site's listed position, with a row for each direction of the field.", "The listed frequencies are harmonic, at Γ and transverse, with each degenerate set given once. Stability away from Γ wasn't calculated.", "The values leave out spin–orbit coupling.", "The remaining notes are on the crystal's structure and ground state.", "Without spin–orbit coupling, a narrow gap in r²SCAN+rVV10 of a compound of Sb, Te, Hg or Tl can be too wide as well as too narrow."], "caution": "Some of these results are doubtful; see the notes after them.", "structure": {"cell": {"a": 4.055, "c": 35.526}, "sites": [["Al", "6c", 0, 0, 0.2472], ["Ge", "6c", 0, 0, 0.1782], ["Te", "6c", 0, 0, 0.3839]], "relaxed_in": "r²SCAN+rVV10", "starting_structure": "a calculated one, made by putting other elements into a structure from the Materials Project or the Crystallography Open Database and relaxing it with the learned potential PET-OMat"}, "values": {"static_permittivity": 10.2, "electronic_permittivity": 8.97, "ionic_permittivity": 1.2, "refractive_index": 3.0, "principal_refractive_indices": [2.649, 3.155, 3.155], "birefringence": 0.505, "reflectance_below_the_gap": 0.249, "electronic_polarisability_Å3_per_formula_unit": 14.6, "static_permittivity_tensor": [[11.6, 0, 0], [0, 11.6, 0], [0, 0, 7.34]], "electronic_permittivity_tensor": [[9.95, 0, 0], [0, 9.95, 0], [0, 0, 7.02]], "born_charges_e": [{"site": "Al", "mean": 1.83, "tensor": [[2.09, 0, 0], [0, 2.09, 0], [0, 0, 1.3]]}, {"site": "Ge", "mean": -0.15, "tensor": [[-0.01, 0, 0], [0, -0.01, 0], [0, 0, -0.41]]}, {"site": "Te", "mean": -1.69, "tensor": [[-2.08, 0, 0], [0, -2.08, 0], [0, 0, -0.89]]}], "infrared_active_frequencies_cm-1": [57, 143, 266, 398], "permittivity_that_each_adds": [0.02, 0.02, 1.08, 0.09], "other_optical_frequencies_cm-1": [45, 83, 237, 268, 269, 405], "highest_polar_longitudinal_frequency_cm-1": 405}, "ground_state": {"method": "r²SCAN+rVV10", "program": "dft", "energy_above_hull_meV_per_atom": 0, "magnetic_order": "none"}, "notes_on_the_results": {"notes": ["The least direct gap is only 0.88 eV in r²SCAN+rVV10, whose gaps are usually too narrow, so the electronic permittivity and the figures that grow with it may be too large. In our tests r²SCAN's ε∞ was 7% above measurement in GaAs, but 29% in Cu₂O, whose band edge has d states.", "Of the 1.20 that the ions add to the mean permittivity, 1.08 comes from the vibration at 266 cm⁻¹ (kinetic energy 84% Al and 16% Te). The polar vibrations' mean frequency, weighted by what each adds and taken over inverse squares, is 272 cm⁻¹. That leaves out those under 266 cm⁻¹, which together add only 0.04.", "The lowest optical vibration's kinetic energy is 85% Te and 15% Al, and the highest one's 82% Al and 14% Ge.", "The structure's symmetry forbids piezoelectricity."]}, "run_times": {"this_property": ["r²SCAN+rVV10 finite-difference Γ-point phonons with their ground state (6 atoms, 128 k-points): 16 s on 16 vCPUs (AMD EPYC).", "r²SCAN DFPT permittivity and Born charges with their ground state (6 atoms, 128 k-points, 432-point k-mesh for the density and further k-points of its own for the field's response): 89 s on 4 vCPUs (AMD EPYC 9R45).", "Together these used 10 vCPU-minutes."]}}